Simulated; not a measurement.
{"formula": "CuMn(SeO4)2", "space_group": "C2/m", "property": "effective masses", "method": {"name": "r²SCAN+U without spin–orbit coupling or phonons, as the bare bands' conductivity masses, averaged over each edge's carriers at 300 K", "program": "The DFT code and BoltzTraP2 26.3.1"}, "notes": ["A carrier's mass is the harmonic mean over directions.", "The distance to the next band is the least at one k-point, among the states within 0.1 eV of the edge.", "The moments are held in their order, which a real crystal may have lost at 300 K. Another order, even of nearly the same energy, can halve or double a heavy mass.", "Values are capped at 50 mₑ. A heavier mass is only rough, and the interpolation's noise can make it far too light.", "These masses can depend strongly on the U, and with the same U two codes differed by a quarter in one of our tests. Real carriers in such a crystal may hop as small polarons, which are left out.", "The remaining notes are on the crystal's structure and ground state.", "r²SCAN binds monovalent Cu in oxides too weakly against divalent Cu and the metal, by about 0.1 eV for each Cu atom in our test against measurement. So it makes Cu₂O unstable against CuO and Cu, though the real one is stable.", "r²SCAN+U can choose the wrong magnetic order, or give one to a crystal that really has none."], "caution": "Some of these results are doubtful; see the notes after them.", "structure": {"cell": {"a": 9.257, "b": 5.411, "c": 6.201, "beta": 96.07}, "sites": [["Cu", "2a", 0, 0, 0], ["Mn", "2c", 0, 0, 0.5], ["Se", "4i", 0.326, 0, 0.3027], ["O", "4i", 0.1433, 0, 0.2419], ["O", "4i", 0.3464, 0, 0.5641], ["O", "8j", 0.1054, 0.2436, 0.788]], "relaxed_in": "r²SCAN+U (U = 1.7 eV on Mn)", "starting_structure": "a calculated one from the Alexandria database"}, "values": {"electron_mass_mₑ": 3.4, "electron_masses_by_direction_mₑ": {"along b": 2.3, "at 13° from a": 3.5, "at 13° from the normal to the ab plane": 5.7}, "electron_density_of_states_mass_mₑ": 2.7, "effective_density_of_conduction_states_at_300_K_per_cm3": 1.1e+20, "distance_to_the_next_conduction_band_of_its_spin_eV": 2.0, "hole_mass_mₑ": 7.3, "hole_masses_by_direction_mₑ": {"along b": 3.3, "along c": 9.6, "normal to the bc plane": "over 50"}, "hole_density_of_states_mass_mₑ": 7.0, "effective_density_of_valence_states_at_300_K_per_cm3": 4.6e+20, "distance_to_the_next_valence_band_of_its_spin_eV": 0.3}, "ground_state": {"method": "r²SCAN+U", "program": "dft", "energy_above_hull_meV_per_atom": 142, "magnetic_order": "antiferromagnetic"}, "notes_on_the_results": {"notes": ["Holes: 3.27 mₑ along b, 9.61 along c and 320 normal to the bc plane, with a harmonic mean of 7.26. Their density-of-states mass, with all bands and valleys, is 6.95 mₑ. At the edge's own wavevector, the next band of its spin lies 0.39 eV lower. Among the states within 0.1 eV of the edge, that vertical distance falls to about 0.30 eV.", "The gap of these bands, 1.00 eV, is well under HSE06's, 3.07, but HSE06 can overstate the gaps of such compounds, so either may be the nearer.", "The magnetic cell is twice as large as the crystal's primitive cell. That folds the bands, so the next band can be the same one, brought from another wavevector.", "The remaining notes are on the crystal's structure and ground state.", "The crystal's relaxation began in space group P-3m1 with 12 atoms in the primitive cell, and didn't keep that symmetry.", "The crystal has moments on Cu, which has no U, and in our tests on such compounds the gap in r²SCAN+U was typically a third of HSE06's."], "on_the_method": {"known_error": "We have no test on magnets or on bands as narrow as its electrons' and holes', whose masses depend strongly on the functional and the U, and whose real carriers often hop as small polarons."}}, "run_times": {"this_property": ["r²SCAN+U single point with band energies, 5 runs (24 atoms, 144 k-points, spin-polarised): from 17 s (bands at 14 k-points) to 91 s (bands at 320 k-points) on 16 vCPUs (AMD EPYC), summing to 4.7 min.", "BoltzTraP2, band interpolation and Boltzmann transport (24 atoms, 8 bands, 198 irreducible k-points): 5 s on 4 vCPUs (AMD EPYC).", "Together these used 75 vCPU-minutes."]}}